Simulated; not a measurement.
{"formula": "Ru4RhPt", "space_group": "C2/m", "property": "plasma frequency and Fermi velocity", "method": {"name": "r²SCAN", "program": "The DFT code and BoltzTraP2 26.3.1", "known_error": "In our tests on 28 metals, its plasma frequencies missed the measured ones by 13% in the median and were mostly too high, most of all in the magnets Fe and FeSn, at 1.7 and 2.6 times the measured."}, "notes": ["BoltzTraP2 interpolated the bands from 16422 irreducible k-points. The sums over the Fermi surface are at 300 K, without spin–orbit coupling. The plasma frequency is Drude's, unscreened. All electrons are taken to have one mean free path λ, which isn't calculated. Correlations that make electrons heavier are left out."], "structure": {"cell": {"a": 4.647, "b": 8.147, "c": 4.647, "beta": 109.15}, "sites": [["Ru", "4g", 0, 0.3246, 0], ["Ru", "4h", 0, 0.1724, 0.5], ["Rh", "2a", 0, 0, 0], ["Pt", "2d", 0, 0.5, 0.5]], "relaxed_in": "r²SCAN", "starting_structure": "a calculated one from the Alexandria database"}, "values": {"plasma_frequency_eV": 6.98, "rms_fermi_velocity_1e5_m_per_s": 5.29, "resistivity_times_mean_free_path_1e-16_ohm_m2": 5.94, "lowest_plasma_frequency_eV": 6.32, "highest_plasma_frequency_eV": 8.01, "resistivity_times_mean_free_path_along_best_axis_1e-16_ohm_m2": 4.64, "resistivity_times_mean_free_path_along_worst_axis_1e-16_ohm_m2": 7.22}, "ground_state": {"method": "r²SCAN", "program": "dft", "energy_above_hull_meV_per_atom": 53, "magnetic_order": "none"}, "notes_on_the_results": {"notes": ["The plasma frequency is 8.01 eV at 2° from [101], 6.49 along b and 6.32 at 2° from [10−1], with a root mean square of 6.98. On their own k-mesh, these sums have 0.92 states per eV and atom at the Fermi level.", "The resistivity times λ is 4.64 × 10⁻¹⁶ Ω m² along [101], 6.64 along b and 7.22 along [10−1], with a harmonic mean of 5.94."]}, "run_times": {"this_property": ["r²SCAN single point with band energies, 24 runs (6 atoms, 576 k-points): from 9 s (bands at 920 k-points) to 20 s (bands at 1,368 k-points) on 16 vCPUs, summing to 5.5 min.", "BoltzTraP2, band interpolation and Boltzmann transport, 3 runs (6 atoms, 9 bands): from 7 s (282 irreducible k-points) to 27 s (1,841 irreducible k-points) on 4 vCPUs (AMD EPYC), summing to 43 s.", "BoltzTraP2, band interpolation and Boltzmann transport, 2 runs (6 atoms, 9 bands): 73 s (5,109 irreducible k-points) and 13 min (16,422 irreducible k-points) on 32 vCPUs.", "Together these used 9.2 vCPU-hours."]}}